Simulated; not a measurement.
{"formula": "CuAl0.633Sc0.367O2", "space_group": "R-3m", "property": "random alloy", "of": {"alloy": "CuAl1-xScxO2", "x": 0.367}, "method": {"name": "r²SCAN on a special quasirandom cell of 120 atoms, at 0 K and without the entropy of mixing; the gap is HSE06's without spin–orbit coupling, self-consistent on one k-point, plus what a dense mesh adds in the end members, and with degenerate band edges averaged", "program": "The DFT code, and icet 4.0 for the arrangement", "known_error": "In our tests on 80 compounds of Cu or Ag, HSE06 missed the measured gap by 0.35 eV on average, and was usually too narrow; in 15 alloys, mostly of tetrahedral semiconductors, its bowing was 0.2 eV off on average."}, "notes": ["A point with no name holds a band edge of an end member, and in the alloy may lie on a valley's slope.", "The distances are means over each shared site's 6 nearest atoms.", "Our list of phases has no other structure of this formula, so none was compared.", "r²SCAN binds monovalent Cu in oxides too weakly against divalent Cu and the metal, by about 0.1 eV for each Cu atom in our test against measurement. So it makes Cu₂O unstable against CuO and Cu, though the real one is stable.", "Coordinates of k are in the reciprocal axes of the conventional cell."], "structure": {"cell": {"a": 2.984, "c": 16.955}, "sites": [["Cu", "3a", 0, 0, 0], [{"Al": 0.633, "Sc": 0.367}, "3b", 0, 0, 0.5], ["O", "6c", 0, 0, 0.1086]], "relaxed_in": "r²SCAN", "starting_structure": "one between the relaxed CuAlO2 and CuScO2, both begun in the structure of CuAlO2, which is a calculated one from the Materials Project"}, "values": {"band_gap_eV": 3.57, "band_gap_with_spin_orbit_eV": 3.56, "gap_type": "indirect", "valence_top_at": "near k = (0.32, 0.33, 0.34)", "conduction_bottom_at": "Γ", "least_direct_gap_eV": 3.76, "gaps_to_the_conduction_edge_at_other_points_eV": {"zone-boundary point k = (0.5, 0, 0.5)": 3.64, "near k = (0.46, 0, 1.02)": 3.65}, "bowing_at_this_x_eV": 0.71, "end_members_gaps_in_this_structure_eV": {"CuAlO2": 3.5, "CuScO2": 3.6}, "mixing_energy_meV_per_atom": 42.0, "interaction_parameter_eV_per_shared_site": 0.723, "formation_energy_eV_per_atom": -2.357, "density_g_per_cm3": 4.92, "volume_Å3_per_atom": 10.9, "volume_above_vegards_law_percent": 0.1, "mean_nearest_neighbour_distances_Å": {"Al–O": 1.93, "Sc–O": 2.09}}, "ground_state": {"method": "r²SCAN", "program": "dft", "energy_above_hull_meV_per_atom": 47}, "notes_on_the_results": {"notes": ["The bowing is of the gap from near k = (0.32, 0.33, 0.34) to Γ, which is 3.52 eV in CuAlO2 and 4.08 in CuScO2.", "Among measured and predicted phases the hull is of CuAlO2 (P6_3/mmc), Sc2O3 (Ia-3), CuO (C2/c) and Cu, and lies 5 meV per atom below the end members in this structure, from which the mixing energy is taken.", "The structure is the supercell's average, in CuAlO2's symmetry, and the atoms lie up to 0.25 Å from its sites. A learned potential took the relaxation's first steps, and DFT finished it.", "The formation energy is relative to fcc Cu, fcc Al, hcp Sc (ferromagnetic in r²SCAN, unlike the real metal; the moments lower it by about 40 meV per atom) and O₂ molecules."]}, "run_times": {"this_property": ["r²SCAN single point, 7 runs (4 atoms): from 5 s (1,323 k-points) to 7 s (864 k-points) on 4 vCPUs, summing to 43 s.", "r²SCAN relaxation, 4 runs (4 atoms): from 5 s (256 k-points, 6 steps) to 6 s (100 k-points, 6 steps) on 4 vCPUs, summing to 22 s.", "r²SCAN relaxation (120 atoms, 2×2×2 k-mesh, 4 steps): 86 s on 16 vCPUs (AMD EPYC).", "r²SCAN single point with band energies, 7 runs (4 atoms): from 4 s (196 k-points, bands at 12 k-points) to 5 s (30 k-points, bands at 8 k-points) on 4 vCPUs, summing to 33 s.", "r²SCAN single point with band energies (120 atoms, 1 k-point, bands at 28 k-points): 2.5 min on 16 vCPUs (AMD EPYC).", "The learned potential PET-MAD, first guess at the structure, which DFT may not use (4 atoms): 17 s on 4 vCPUs (Intel Xeon).", "The learned potential PET-MAD, relaxations of the shaken end members, with the choice of their supercell (120 atoms): 64 s on 4 vCPUs (AMD EPYC).", "HSE06 single point with band energies, 4 runs (4 atoms, bands at 8 k-points): from 7 s (30 k-points) to 11 s (256 k-points) on 16 vCPUs (AMD EPYC), summing to 35 s.", "icet and the learned potential PET-MAD, search for a special quasirandom structure, and its relaxation to start DFT from (120 atoms): 76 s on 4 vCPUs (AMD EPYC).", "r²SCAN+SOC single point with band energies, 2 runs (4 atoms, 30 k-points, bands at 8 k-points): 6 to 7 s each on 4 vCPUs (AMD EPYC).", "HSE06 single point with unfolded bands (120 atoms, 1 k-point, bands at 7 k-points): 52 min on 16 vCPUs (AMD EPYC).", "Together these used 15 vCPU-hours.", "Its runs, timed or not, include those on its pure end members."]}}